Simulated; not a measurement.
{"subject": "InN with Sn on 1.39% of the In sites (4.5×10²⁰ cm⁻³)", "series": ["Dopants on 1.39% of the In sites of InN (4.5×10²⁰ cm⁻³)", "Sn on In in InN"], "host": {"name": "InN", "space_group": "P6_3mc", "conventional_vectors_ang": {"a": [1.774, 3.072, 0.0], "b": [1.774, -3.072, 0.0], "c": [0.0, 0.0, -5.722]}, "about": "Its lattice was relaxed beforehand in our DFT code, with r²SCAN.", "conduction_edge_at": "Γ", "valence_edge_at": "Γ"}, "cell": {"about": "One neutral dopant in a periodic cell with the undoped lattice, so the dopants form an ordered array, all of them substitutional, with no pairs, clusters or compensating defects. It doesn't show whether so much can be dissolved, or how much of it would be active in a real sample. In particular, one neutral dopant can't form a negative DX centre by taking another's electron.", "formula": "In71N72Sn", "nearest_dopants_apart_ang": 12.3, "vectors_ang": [[0.0, 12.289, 0.0], [-10.642, 6.144, 0.0], [0.0, 0.0, 17.166]]}, "structure": {"method": "r²SCAN in VASP 6.6.1 (our patched build), on a k-mesh of 3×3×3, through Γ, with our own optimiser. PBEsol first relaxed 6 starts with no symmetry in a cell of 72 atoms: the dopant on its site, with its neighbours moved out or in, with a bond broken in either of two ways, and shaken. r²SCAN then relaxed the lowest few there, each with the symmetry that it nearly had, and the best once more with no symmetry and a bond stretched. The lowest, and up to three others that might be lower at this concentration, were then relaxed in this cell. A form with less symmetry is taken only if it's lower by about 0.03 eV. In r²SCAN, a dopant whose valence differs from the replaced atom's began with a moment, and unless one is given lost it, or was lower without it. A hybrid's own relaxation, which wasn't run, might trap a carrier that this leaves free.", "site": "In site, beside 4 N", "point_group": "3m", "keeps_the_site's_symmetry": true, "dopant's_move_ang": 0.0, "bonds_ang": ["N 2.088", "N 2.088", "N 2.088", "N 2.094"], "the_replaced_atom's_bonds_ang": ["N 2.161", "N 2.161", "N 2.161", "N 2.171"], "atoms_near_the_dopant_ang": ["Sn 0.000 0.000 0.000", "N 0.000 1.978 -0.668", "N -1.713 -0.989 -0.668", "N 1.713 -0.989 -0.668", "N 0.000 0.000 2.094", "In 0.000 2.063 2.865", "In -1.787 -1.032 2.865", "In 1.787 -1.032 2.865", "In 0.000 2.046 -2.879", "In -1.772 -1.023 -2.879", "In 1.772 -1.023 -2.879", "N 0.000 0.000 -3.548", "In -1.789 3.074 0.009", "In 3.557 0.012 0.009", "In 1.789 3.074 0.009", "In -1.768 -3.086 0.009", "In -3.557 0.012 0.009", "In 1.767 -3.086 0.009", "N 3.547 2.048 -0.693", "N 0.000 -4.096 -0.693", "N -3.547 2.048 -0.693", "N -1.774 3.069 2.169", "N 3.545 0.002 2.169", "N 1.774 3.069 2.169", "N -1.771 -3.071 2.169", "N -3.545 0.001 2.169", "N 1.771 -3.071 2.169"]}, "lattice_strain": {"method": "r²SCAN in VASP 6.6.1 (our patched build): the doped cell's stress, less the undoped cell's and corrected for the plane waves' cutoff and the forces left on its atoms, over the host's stiffness. This is the strain that would free the cell, to first order, averaged over the dopant's orientations. It includes the free carriers' own effect. The bands below are at the undoped lattice, and the gap's further change is the undoped host's under this strain, in r²SCAN.", "known_error": "Against measured lattices, for 17 dopants in Si, Ge, diamond, GaAs, GaSb and two oxides, the median error in the strain over the dopants' density was 0.25 Å³, or 9%, with every sign right, which passed our check. In those oxides, Nb's in SrTiO₃ was 1% too large, and Sn's in In₂O₃ 37% too small. It has no layered host.", "mean_linear_strain_percent": 0.03, "by_axis_percent": {"across c": 0.009, "along c": 0.071}, "linear_strain_over_the_dopants'_density_ang3": 0.67}, "bands": {"method": "Each method is a self-consistent run in VASP 6.6.1 (our patched build) on the structure above, with a Gaussian smearing of 0.08 eV and no spin–orbit coupling. Our own script unfolds its orbitals by projecting them on the host's Bloch states. A doped cell's band edge is where most of the weight of the host's edge state has gone, so the dopant's own states may lie in the gap beyond it. Where the dopant splits degenerate states, an edge or valley is the mean of those that fold onto one k-point of the cell. Changes are from the same cell with no dopant, and an edge's own shift is against the mean potential at the cores of the host's atoms beyond the dopant's neighbours. A share on an atom is that of the weight within all the atoms' spheres. Carriers count as free where over half of their orbital (or 35%, if that gives a whole number of them) lies on the host's few states nearest the edge, or nearly all on its nearest dozen, and the edge itself holds some. Two filled orbitals that share one such state evenly count as one. The plane waves reach 430 eV, with the PAW files In_d_GW, N_GW and Sn_d. The undoped host's Fermi surface for that many carriers comes from fine k-meshes of its primitive cell, in the same method, at 0 K, and gives the rigid bands' values. The unfolded band's shift and slope at one pair of k-points then give the values with the dopant, and those with the same carriers in a uniform background in its place. Those points lie away from the array's Bragg planes, on HSE06's surface for the nearest of 0.5, 1, 2 or 3 carriers in the cell. An ordered array also slows an orbital just by mixing in the host's states that it folds nearby, as a random alloy wouldn't. So the slope is divided by that which the same mixture of up to 14 of the nearest would have in the rigid bands. The Fermi level and the edges keep the array's repulsion between those states, except among nearly level ones, whose mean is taken. The optical mass is ne²/ε₀ωp², with ωp unscreened, so a measured plasma edge lies lower by about √ε∞. It has no enhancement by phonons. None of these functionals has the carriers' dynamical screening, which narrows a real doped crystal's gap, and only the hybrid has part of their exchange. The absorption edge is the lowest vertical transition that the carriers don't block, whether or not it's allowed, with no excitons or band tails. The band that holds no carriers is taken to shift as its edge does. The array folds host states near the conduction edge onto each other, and the dopant's self-consistent potential mixes them. The scattering potential is the root-mean-square matrix element between those that first become nearly level, about 0.90 eV from the edge and 0.37 Å⁻¹ apart, times the cell's volume. Where a second band is nearly level at the same wavevector, the mean includes the element with it too, which may be zero by symmetry. In the Born approximation the rate of scattering between them goes as its square. It isn't a mobility, and says nothing of scattering between other states. It's left out where the dopant mixes them strongly with further levels.", "known_error": "The masses missed our check against measured plasma energies: for 10 pairs of host and dopant, HSE06's median error was 32%, and the meta-GGAs' 19 to 34%. In HSE06, Mo in In₂O₃ got no mass, and counts as a miss. P in Ge was within 1%, Sn in In₂O₃ about 10% too light, C in GaAs 45% too heavy, and Nb in SrTiO₃ 65% too light. Two labs' masses for Al in ZnO themselves differ by a factor of 1.8. The rise of the absorption edge, or of the Fermi level over the valence edge, missed our check: for 10 donors in oxides and GaN, HSE06's was always above the measured one, by a median of 0.24 eV, or 82%, and the meta-GGAs' by 0.23 to 0.29 eV. It had the right order in 39 of the 41 pairs of one lab's samples that differ by over 0.05 eV. The gap's narrowing by carriers missed our check: for Si in β-Ga₂O₃ and Zn in GaAs, HSE06 gave only about 12% of that inferred from measurements, and the meta-GGAs about 5%. In our tests on F in ZnO and Al in Si, a cutoff of 620 eV with finer grids moved the meta-GGAs' change of gap, Fermi level and mass by at most 1%. For Al in 54 atoms of Si, a finer k-mesh moved HSE06's by 3%, 1% and under 1%. The array's shape matters. For 147 dopants in two shapes of cell, scaled to one concentration, r²SCAN's change of gap differed by a median of 0.012 eV (28% of it), and for one in ten by over 0.04 eV, or more than its own size. Between two shapes of cell, for 120 donors and acceptors in r²SCAN, the dopant's effect on the Fermi level differed by a median of 0.006 eV (2% of its depth), and for one in ten by over 0.04 eV (9%). Its effect on the mass differed by under 4% of the mass for nine in ten.", "r²SCAN, a meta-GGA": {"k_mesh": "3×3×3, through Γ", "spin": "It was run without spin.", "outcome": "Each dopant gives 1 free electron to the host's conduction band, or 4.5×10²⁰ cm⁻³.", "undoped_gap_eV": 0.068, "conduction_edge": {"note": "It isn't well defined, since this method nearly closes the host's gap, so that it mixes with a valence state of the same symmetry."}, "valence_edge": {"shift_eV": -0.024, "weight_kept_percent": 99, "on_the_dopant_percent": 0.1}, "free_electrons": {"with_the_dopant": {"fermi_level_above_the_valence_edge_eV": 1.306, "absorption_edge's_rise_eV": 1.337, "optical_mass_in_electron_masses": 0.334, "unscreened_plasma_energy_eV": 1.36}, "undoped_in_a_uniform_background": {"fermi_level_above_the_conduction_edge_eV": 1.255, "absorption_edge's_rise_eV": 1.346, "optical_mass_in_electron_masses": 0.333, "unscreened_plasma_energy_eV": 1.36}, "undoped_with_rigid_bands": {"fermi_level_above_the_conduction_edge_eV": 1.253, "absorption_edge's_rise_eV": 1.353, "optical_mass_in_electron_masses": 0.333, "optical_mass_by_axis": {"across c": 0.344, "along c": 0.314}, "unscreened_plasma_energy_eV": 1.36, "states_at_the_fermi_level_per_eV_cm3": 1.1e+21}, "rigid_bands'_change_with_spin_orbit_coupling": {"fermi_level's_depth_eV": -0.003, "optical_mass_percent": 0}}, "band_at_the_fermi_surface": {"slope_over_the_undoped_band's": 1.0, "with_only_the_seven_nearest_put_down_to_the_array": 1.0, "with_the_array's_own_slowing": 0.99, "weight_kept_percent": 99, "on_the_dopant_percent": 0.7, "mostly_in_its_shell": "s", "on_the_replaced_atom_when_undoped_percent": 0.6}}, "TASK, a meta-GGA made for band gaps": {"k_mesh": "3×3×3, through Γ", "spin": "It was run without spin.", "outcome": "Each dopant gives 1 free electron to the host's conduction band, or 4.5×10²⁰ cm⁻³.", "undoped_gap_eV": 0.585, "gap_change_eV": -0.033, "conduction_edge": {"shift_eV": -0.058, "weight_kept_percent": 99, "on_the_dopant_percent": 0.9}, "valence_edge": {"shift_eV": -0.025, "weight_kept_percent": 99, "on_the_dopant_percent": 0.1}, "free_electrons": {"with_the_dopant": {"fermi_level_above_the_conduction_edge_eV": 1.177, "fermi_level_above_the_valence_edge_eV": 1.729, "absorption_edge's_rise_eV": 1.247, "optical_mass_in_electron_masses": 0.308, "unscreened_plasma_energy_eV": 1.41}, "undoped_in_a_uniform_background": {"gap_change_eV": -0.024, "fermi_level_above_the_conduction_edge_eV": 1.181, "absorption_edge's_rise_eV": 1.259, "optical_mass_in_electron_masses": 0.307, "unscreened_plasma_energy_eV": 1.41}, "undoped_with_rigid_bands": {"fermi_level_above_the_conduction_edge_eV": 1.173, "absorption_edge's_rise_eV": 1.275, "optical_mass_in_electron_masses": 0.307, "optical_mass_by_axis": {"across c": 0.317, "along c": 0.288}, "unscreened_plasma_energy_eV": 1.41, "states_at_the_fermi_level_per_eV_cm3": 9.7e+20}}, "band_at_the_fermi_surface": {"slope_over_the_undoped_band's": 1.0, "with_only_the_seven_nearest_put_down_to_the_array": 1.0, "with_the_array's_own_slowing": 0.99, "weight_kept_percent": 99, "on_the_dopant_percent": 0.9, "mostly_in_its_shell": "s", "on_the_replaced_atom_when_undoped_percent": 0.5}, "scattering_potential_for_electrons_eV_ang3": 60.0}, "LAK, a meta-GGA made for gaps and bonding": {"k_mesh": "3×3×3, through Γ", "spin": "It was run without spin.", "outcome": "Each dopant gives 1 free electron to the host's conduction band, or 4.5×10²⁰ cm⁻³.", "undoped_gap_eV": 0.345, "gap_change_eV": -0.018, "conduction_edge": {"shift_eV": -0.042, "weight_kept_percent": 99, "on_the_dopant_percent": 0.8}, "valence_edge": {"shift_eV": -0.024, "weight_kept_percent": 99, "on_the_dopant_percent": 0.1, "split_between": [{"shift_eV": -0.277, "weight_percent": 7}, {"shift_eV": -0.004, "weight_percent": 92}]}, "free_electrons": {"with_the_dopant": {"fermi_level_above_the_conduction_edge_eV": 1.179, "fermi_level_above_the_valence_edge_eV": 1.506, "absorption_edge's_rise_eV": 1.258, "optical_mass_in_electron_masses": 0.325, "unscreened_plasma_energy_eV": 1.37}, "undoped_in_a_uniform_background": {"gap_change_eV": -0.009, "fermi_level_above_the_conduction_edge_eV": 1.181, "absorption_edge's_rise_eV": 1.269, "optical_mass_in_electron_masses": 0.324, "unscreened_plasma_energy_eV": 1.38}, "undoped_with_rigid_bands": {"fermi_level_above_the_conduction_edge_eV": 1.178, "absorption_edge's_rise_eV": 1.274, "optical_mass_in_electron_masses": 0.324, "optical_mass_by_axis": {"across c": 0.334, "along c": 0.307}, "unscreened_plasma_energy_eV": 1.38, "states_at_the_fermi_level_per_eV_cm3": 1e+21}}, "band_at_the_fermi_surface": {"slope_over_the_undoped_band's": 1.0, "with_only_the_seven_nearest_put_down_to_the_array": 1.0, "with_the_array's_own_slowing": 0.99, "weight_kept_percent": 99, "on_the_dopant_percent": 0.7, "mostly_in_its_shell": "s", "on_the_replaced_atom_when_undoped_percent": 0.6}, "scattering_potential_for_electrons_eV_ang3": 43.0}, "no_result": {"HSE06": "It wasn't run in this cell."}, "agreement": "The methods agree on the number of free carriers. At the undoped lattice the gap narrows in TASK and LAK. Against the rigid bands', the optical mass changes by no more than 8% in r²SCAN, TASK and LAK."}, "run_times": ["PBEsol relaxation of a doped cell in VASP, 6 runs (72 atoms): 187 to 394 s each on 8 vCPUs (AMD EPYC, Intel Xeon).", "r²SCAN relaxation of a doped cell in VASP, 3 runs (72 to 144 atoms): 1,393 to 7,466 s each on 32 vCPUs (AMD EPYC, Intel Xeon).", "r²SCAN bands of the doped cell in VASP (144 atoms): 6,107 s on 32 vCPUs (AMD EPYC).", "r²SCAN bands of the undoped cell in VASP (144 atoms): 5,051 s on 32 vCPUs (Intel Xeon).", "r²SCAN bands of the undoped cell with carriers in a uniform background in VASP (144 atoms): 3,722 s on 32 vCPUs (AMD EPYC).", "TASK bands of the doped cell in VASP (144 atoms): 14,346 s on 32 vCPUs (AMD EPYC).", "TASK bands of the undoped cell in VASP (144 atoms): 4,731 s on 32 vCPUs (AMD EPYC).", "TASK bands of the undoped cell with carriers in a uniform background in VASP (144 atoms): 4,685 s on 32 vCPUs (AMD EPYC).", "LAK bands of the doped cell in VASP (144 atoms): 6,616 s on 32 vCPUs (AMD EPYC).", "LAK bands of the undoped cell in VASP (144 atoms): 4,636 s on 32 vCPUs (AMD EPYC).", "LAK bands of the undoped cell with carriers in a uniform background in VASP (144 atoms): 4,117 s on 32 vCPUs (Intel Xeon).", "r²SCAN stress of the doped cell in VASP (144 atoms): 6,833 s on 32 vCPUs (Intel Xeon).", "r²SCAN stress of the undoped cell in VASP (144 atoms): 5,098 s on 32 vCPUs (AMD EPYC)."]}